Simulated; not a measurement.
{"formula": "Mn3Zn", "space_group": "P4/mmm", "property": "relaxed structure and formation energy", "method": {"name": "r²SCAN", "program": "dft", "known_error": "On magnetic metals in our tests, it missed measured formation enthalpies by 0.08 eV per atom and volumes by 2% on average. Its competing phases and elements may have used any of our builds. Put on one zero, their energies agreed within 0.13 meV per atom in nine of ten, but about one magnetic run in fifty ended in another state."}, "notes": ["A learned potential took the relaxation's first steps, and DFT finished it. No distortion of lower symmetry was looked for, except any that an order of spins or orbitals brings, so the crystal may be unstable against one.", "The hull is built from a list of measured and predicted phases of these elements, in the same method. Most of those were relaxed by a learned potential and then loosely by DFT, which in a few left the potential's cell as it was.", "In our tests the cohesive energies of 22 transition metals missed by 0.4 eV per atom on average, and a compound carries its elements' errors in proportion.", "The states at the Fermi level are averaged over about 0.1 eV.", "A label such as Mn1 counts that element's sites, in the structure's order.", "The formation energy is relative to antiferromagnetic δ-Mn (lower in r²SCAN than its usual form) and hcp Zn.", "A non-collinear magnetic order, of which none was calculated, may be lower.", "r²SCAN can give a metal moments that are too large, or that the real one lacks, and can choose the wrong order.", "r²SCAN's large moments on Mn made several metals' volumes over 5% too large in our tests."], "caution": "Some of these results are doubtful; see the notes after them.", "structure": {"cell": {"a": 3.094, "c": 6.058}, "sites": [["Mn", "1a", 0, 0, 0], ["Mn", "2h", 0.5, 0.5, 0.2509], ["Zn", "1b", 0, 0, 0.5]], "relaxed_in": "r²SCAN", "before_relaxation": {"source": "a calculated one from the Alexandria database", "space_group": "Pmmm", "cell": {"a": 2.62, "b": 3.548, "c": 5.313}, "sites": [["Mn", "1a", 0, 0, 0], ["Mn", "2t", 0.5, 0.5, 0.2429], ["Zn", "1c", 0, 0, 0.5]]}}, "values": {"formation_energy_eV_per_atom": -0.065, "energy_above_hull_meV_per_atom": 5, "cohesive_energy_eV_per_atom": 2.85, "band_gap_eV": 0.0, "states_at_fermi_level_per_eV_per_atom": 0.55, "unenhanced_sommerfeld_coefficient_mJ_per_K2_per_mol_of_atoms": 1.29, "density_g_per_cm3": 6.59, "volume_Å3_per_atom": 14.5, "magnetic_order": "ferrimagnetic", "kind_of_order_is_decided_in_this_method": true, "net_moment_μB_per_formula_unit": 3.78, "dimensions_of_bonding": 3, "is_polar": false, "nearest_neighbours_Å": {"Mn–Mn": 2.66, "Mn–Zn": 2.66}, "neighbours": {"Mn1": "12 Mn (8 at 2.66 and 4 at 3.09 Å) and 2 Zn at 3.03 Å", "Mn2": "4 Zn at 2.66 Å and 10 Mn (4 at 2.66 and 6 at 3.02 to 3.09 Å)", "Zn": "10 Mn (8 at 2.66 and 2 at 3.03 Å) and 4 Zn at 3.09 Å"}, "lowest_mixture_of_other_formulas": [{"formula": "Mn2Zn", "space_group": "I4/mmm", "share_of_atoms": 0.75, "formation_energy_eV_per_atom": -0.093, "structure_is_from": "our own calculations"}, {"formula": "Mn", "share_of_atoms": 0.25}], "energy_above_that_mixture_meV_per_atom": 5}, "notes_on_the_results": {"notes": ["The crystal's relaxation moved far from the starting structure.", "The crystal's relaxation began in space group Pmmm with 4 atoms in the primitive cell, and ended within 0.03 Å of the higher symmetry of space group P4/mmm.", "Another structure of this formula, one built by analogy in space group P4/mmm too but with its atoms arranged differently, lies 56 meV per atom above the crystal."]}, "run_times": {"relaxation_and_ground_state": ["The learned potential PET-OMat, first guess at the structure, which DFT may not use (4 atoms): 12 s on 4 vCPUs (AMD EPYC).", "r²SCAN single point, 31 runs (spin-polarised): from 9 s (4 atoms, 144 k-points) to 32 s (4 atoms, 864 k-points, light settings) on 4 vCPUs (Intel Xeon), summing to 9.3 min.", "r²SCAN single point, 8 runs (8 atoms, spin-polarised, light settings): from 6 s (384 k-points) to 10 s (350 k-points) on 16 vCPUs (Intel Xeon), summing to 61 s.", "r²SCAN relaxation, 8 runs (spin-polarised): from 11 s (4 atoms, 630 k-points, 4 steps) to 49 s (4 atoms, 3,640 k-points, 6 steps) on 16 vCPUs (Intel Xeon), summing to 3.7 min.", "r²SCAN relaxation, 3 runs (4 atoms, spin-polarised): from 22 s (726 k-points, 5 steps) to 46 s (648 k-points, 12 steps) on 4 vCPUs (Intel Xeon), summing to 91 s.", "r²SCAN single point with band energies (4 atoms, 3,584 k-points, bands at 325 k-points, spin-polarised): 11 s on 16 vCPUs (Intel Xeon).", "Together these used 2.0 vCPU-hours."]}}